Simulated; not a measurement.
{"formula": "La6Ge2SiTe3", "space_group": "C2/m", "property": "band gap", "method": {"name": "HSE06, without phonons or spin–orbit coupling, but for the values that name the coupling", "program": "dft", "known_error": "In our tests HSE06 closed several narrow gaps, of up to 0.3 eV, and an optical one of 0.75 eV. A zero can also be false where the real crystal has a lower symmetry."}, "notes": ["The calculation keeps the crystal's symmetry, so it could miss a gap that needs orbitals or charges to order, or atoms to pair."], "caution": "The crystal's structure or ground state is in some doubt; see the notes after the results.", "values": {"band_gap_eV": 0.0, "band_gap_with_spin_orbit_eV": 0.0}, "structure": {"cell": {"a": 19.771, "b": 4.481, "c": 9.097, "beta": 104.41}, "sites": [["La", "4i", 0.1606, 0, 0.0975], ["La", "4i", 0.1724, 0, 0.5688], ["La", "4i", 0.4944, 0, 0.765], ["Ge", "4i", 0.3334, 0, 0.6668], ["Si", "2a", 0, 0, 0], ["Te", "2c", 0, 0, 0.5], ["Te", "4i", 0.3332, 0, 0.1667]], "relaxed_in": "r²SCAN+rVV10", "starting_structure": "a calculated one from the Alexandria database"}, "ground_state": {"method": "r²SCAN+rVV10", "program": "dft", "energy_above_hull_meV_per_atom": 15, "band_gap_eV": 0.0, "band_gap_with_spin_orbit_eV": 0.0, "magnetic_order": "none"}, "notes_on_the_results": {"notes": ["The valence and conduction bands overlap, by at least 0.27 eV.", "When HSE06 is made self-consistent with spin–orbit coupling, any gap is still under 0.05 eV.", "The remaining notes are on the crystal's structure and ground state.", "The ground state's bands, in r²SCAN+rVV10, touch or overlap only slightly, and that functional can close a real gap."]}, "run_times": {"this_property": ["HSE06 single point with band energies (12 atoms, 36 k-points, bands at 3 k-points): 34 s on 16 vCPUs (AMD EPYC).", "HSE06+SOC single point with band energies (12 atoms, 36 k-points, bands at 1 k-point): 2.6 min on 32 vCPUs (AMD EPYC).", "Together these used 92 vCPU-minutes."]}}